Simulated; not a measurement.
{"formula": "Ba5Ag2N2", "space_group": "C2/m", "property": "plasma frequency and Fermi velocity", "method": {"name": "r²SCAN+rVV10", "program": "The DFT code and BoltzTraP2 26.3.1", "known_error": "In our tests on 28 metals, its plasma frequencies missed the measured ones by 13% in the median and were mostly too high, most of all in the magnets Fe and FeSn, at 1.7 and 2.6 times the measured."}, "notes": ["BoltzTraP2 interpolated the bands from 4285 irreducible k-points. The sums over the Fermi surface are at 300 K, without spin–orbit coupling. The plasma frequency is Drude's, unscreened. All electrons are taken to have one mean free path λ, which isn't calculated. Correlations that make electrons heavier are left out."], "values": {"plasma_frequency_eV": 1.57, "rms_fermi_velocity_1e5_m_per_s": 3.8, "resistivity_times_mean_free_path_1e-16_ohm_m2": 79.8, "lowest_plasma_frequency_eV": 1.38, "highest_plasma_frequency_eV": 1.83, "resistivity_times_mean_free_path_along_best_axis_1e-16_ohm_m2": 62.9, "resistivity_times_mean_free_path_along_worst_axis_1e-16_ohm_m2": 104}, "structure": {"cell": {"a": 16.941, "b": 4.797, "c": 7.732, "beta": 95.14}, "sites": [["Ba", "2a", 0, 0, 0], ["Ba", "4i", 0.1265, 0, 0.6025], ["Ba", "4i", 0.3212, 0, 0.9323], ["Ag", "4i", 0.4804, 0, 0.668], ["N", "4i", 0.159, 0, 0.9127]], "relaxed_in": "r²SCAN+rVV10", "starting_structure": "a calculated one from the Alexandria database"}, "ground_state": {"method": "r²SCAN+rVV10", "program": "dft", "energy_above_hull_meV_per_atom": 84, "magnetic_order": "none"}, "notes_on_the_results": {"notes": ["The plasma frequency is 1.83 eV at 7° from the normal to the ab plane, 1.45 along b and 1.38 at 7° from a, with a root mean square of 1.57. On their own k-mesh, these sums have 0.23 states per eV and atom at the Fermi level.", "The resistivity times λ is 62.9 × 10⁻¹⁶ Ω m² at 9° from the normal to the ab plane, 82.9 along b and 104 at 9° from a, with a harmonic mean of 79.8."]}, "run_times": {"this_property": ["r²SCAN+rVV10 single point with band energies, 10 runs (9 atoms, 162 k-points): from 10 s (bands at 69 k-points) to 58 s (bands at 2,143 k-points) on 16 vCPUs (AMD EPYC), summing to 4.6 min.", "BoltzTraP2, band interpolation and Boltzmann transport, 4 runs (9 atoms, 3 bands): from 2 s (69 irreducible k-points) to 9 s (1,453 irreducible k-points) on 4 vCPUs (AMD EPYC), summing to 16 s.", "BoltzTraP2, band interpolation and Boltzmann transport (9 atoms, 3 bands, 4,285 irreducible k-points): 54 s on 32 vCPUs (AMD EPYC).", "Together these used 1.7 vCPU-hours."]}}